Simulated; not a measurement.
{"formula": "C6H4N4O2Zn", "space_group": "P2_12_12_1", "property": "refractive index and optical absorption", "method": {"name": "r²SCAN+rVV10 by independent particles, moved to HSE06's gap, without excitons, local fields, phonons or spin–orbit coupling", "program": "dft", "known_error": "In our tests on 54 crystals with direct gaps over 1.2 eV, it missed the refractive index measured below the gap by 3% on average, while Abbe numbers were about a quarter too high, and absorption near the edge was often only half the measured."}, "notes": ["Local fields, which are strong in a molecule or a molecular ion, would lower the index most along its bonds, and can halve the birefringence, though they hardly changed a carbonate's.", "The remaining notes are on the crystal's structure and ground state.", "r²SCAN makes azides too stable beside N₂. So an azide can seem stable though the real one would release energy by giving off N₂.", "The gap in r²SCAN+rVV10 is typically 20 to 30% too narrow, by our tests."], "caution": "The crystal's structure or ground state is in some doubt; see the notes after the results.", "structure": {"cell": {"a": 5.832, "b": 10.124, "c": 12.516}, "sites": [["Zn", "4a", 0.194, 0.1732, 0.012], ["C", "4a", 0.0279, 0.5434, 0.0147], ["C", "4a", 0.0579, 0.6461, 0.6872], ["C", "4a", 0.0556, 0.6113, 0.8037], ["C", "4a", 0.0985, 0.0177, 0.659], ["C", "4a", 0.1876, 0.6372, 0.9838], ["C", "4a", 0.2033, 0.671, 0.8765], ["O", "4a", 0.0882, 0.0889, 0.8713], ["O", "4a", 0.201, 0.7311, 0.6574], ["N", "4a", 0.1266, 0.6889, 0.4275], ["N", "4a", 0.1111, 0.9837, 0.5559], ["N", "4a", 0.1512, 0.6777, 0.3321], ["N", "4a", 0.1788, 0.6652, 0.2423], ["H", "4a", 0.0106, 0.513, 0.0973], ["H", "4a", 0.2116, 0.9671, 0.714], ["H", "4a", 0.1723, 0.2575, 0.3484], ["H", "4a", 0.2021, 0.3191, 0.5436]], "relaxed_in": "r²SCAN+rVV10", "starting_structure": "a measured one from the Crystallography Open Database"}, "values": {"refractive_index_at_long_wavelengths": 1.79, "electronic_permittivity": 3.2, "refractive_index_at_589_nm": 1.83, "refractive_index_at_589_nm_by_polarisation": {"along a": 1.7, "along b": 1.67, "along c": 2.1}, "birefringence_at_long_wavelengths": 0.391, "birefringence_at_589_nm": 0.432, "abbe_number": 25, "onset_of_direct_absorption_at_1_per_μm_eV": 4.38, "onset_above_band_gap_eV": 0.09, "onset_of_direct_absorption_at_10_per_μm_eV": 4.57, "direct_absorption_at_589_nm_per_μm": 0, "efficiency_of_an_ideal_solar_cell_0.5_μm_thick_by_direct_absorption_percent": 0.0}, "ground_state": {"method": "r²SCAN+rVV10", "program": "dft", "energy_above_hull_meV_per_atom": 269, "magnetic_order": "none"}, "notes_on_the_results": {"notes": ["Every transition is moved up by 0.96 eV, which makes the least direct gap 4.32 eV, as in HSE06. The band gap in HSE06 is 4.29 eV, and without phonons nothing is absorbed between the two.", "The transition across r²SCAN+rVV10's least direct gap, at Γ, is forbidden or nearly so: its Kane energy 2|p|²/m is under 0.01 eV. The first transition at that point whose mean Kane energy is 1 eV or more lies 1.27 eV higher.", "The polarisations' onsets lie close together: their spread, from where one reaches 1 per μm to where all do, is 0.07 eV.", "Up to 11 eV, the mean ε₂, smoothed by 0.1 eV, has peaks of 0.74 at 4.6 eV, 7.3 at 6.3 eV, 5.7 at 6.9 eV and 1.6 at 8.6 eV.", "The onsets share the error of HSE06's gap. In our tests on crystals other than halides to which it gave 4 to 6 eV, HSE06 missed 14 measured band gaps by 0.4 eV on average, nearly always too narrow, and 28 edges of absorption by as much, either way.", "The remaining notes are on the crystal's structure and ground state.", "Its volume ends 7% smaller than in the measured structure from which it began."]}, "run_times": {"this_property": ["HSE06 single point with band energies (68 atoms, 8 k-points, bands at 5 k-points): 41 s on 32 vCPUs (AMD EPYC).", "r²SCAN+rVV10 single point with independent-particle optics (68 atoms, 45 k-points, 317 bands, k·p interpolation between the k-points): 76 s on 16 vCPUs (AMD EPYC).", "r²SCAN+rVV10 single point with independent-particle optics (68 atoms, 45 k-points, 1 k-point for the optics, 98 empty bands): 59 s on 16 vCPUs (AMD EPYC).", "Together these used 58 vCPU-minutes."]}}